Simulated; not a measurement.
{"material": "amorphous Si₂₉In₁₄Te₃₈Se₁₉", "nominal_atomic_percent": {"In": 14.0, "Se": 19.0, "Si": 29.0, "Te": 38.0}, "how_its_cells_were_made": "A learned potential (a NEP) cooled 6 melts of about 100 atoms (starting temperature 1200 K) at 0.7 K/ps, under 0.3 GPa, and another, PET-MAD, annealed them. VASP, in r²SCAN+rVV10 without spin, then relaxed each glass's atoms and volume at 0 K. The melts were cooled under a load, which was chosen to bring six trial glasses near their measured densities. So fast a quench leaves more disorder than a real glass has, and the composition may really crystallise or unmix.", "cell": "Number 5 of 6. One cell's values scatter about the glass's.", "atoms_in_the_cell": {"In": 14, "Se": 19, "Si": 29, "Te": 38}, "structure": {"method": "A learned potential's quench, last relaxed in r²SCAN+rVV10 by our DFT code.", "cubic_cell_side_angstrom": 14.827, "positions_angstrom": {"In": [[0.06, 2.07, 8.99], [7.53, 5.84, 12.43], [7.01, 4.82, 5.78], [14.71, 8.99, 10.6], [14.25, 9.42, 6.35], [3.43, 0.77, 5.34], [6.5, 7.4, 9.02], [2.61, 8.46, 7.8], [9.57, 4.95, 8.89], [4.27, 0.52, 9.85], [7.3, 5.21, 1.29], [7.75, 2.96, 3.44], [1.57, 14.22, 13.48], [3.73, 7.13, 11.53]], "Se": [[1.45, 8.24, 12.63], [1.66, 4.24, 4.17], [1.16, 12.35, 3.03], [14.64, 13.82, 8.67], [4.33, 5.3, 6.68], [7.79, 11.6, 6.42], [9.25, 6.95, 14.38], [12.78, 14.57, 12.0], [11.88, 4.41, 12.97], [0.16, 12.12, 14.1], [10.02, 8.3, 3.96], [4.41, 8.97, 9.67], [10.48, 5.65, 6.49], [7.56, 10.84, 9.98], [5.9, 9.8, 1.94], [4.8, 2.6, 3.92], [1.84, 4.92, 11.42], [0.93, 0.94, 4.59], [0.95, 10.33, 8.75]], "Si": [[3.88, 4.58, 4.63], [13.05, 5.73, 1.78], [2.75, 3.13, 12.69], [1.58, 5.66, 0.67], [5.09, 12.7, 12.92], [9.67, 7.72, 6.21], [13.3, 6.23, 12.98], [7.1, 12.02, 11.88], [3.35, 12.79, 2.43], [12.05, 13.13, 1.91], [8.71, 1.32, 7.87], [13.03, 12.54, 13.07], [12.84, 13.43, 9.99], [2.78, 7.84, 3.89], [0.81, 6.03, 13.25], [8.8, 14.24, 9.27], [10.19, 4.91, 14.44], [10.04, 11.21, 6.36], [3.82, 10.64, 1.5], [0.84, 14.59, 2.69], [11.21, 13.18, 6.61], [10.33, 10.56, 4.14], [10.12, 14.01, 2.83], [10.44, 14.76, 5.03], [11.06, 14.18, 8.69], [11.05, 1.58, 7.89], [1.08, 6.35, 4.75], [6.01, 9.37, 14.5], [7.42, 12.54, 8.47]], "Te": [[14.5, 3.9, 0.94], [9.02, 0.89, 1.48], [3.44, 3.94, 0.12], [11.59, 3.17, 9.71], [13.67, 12.75, 6.22], [1.95, 8.93, 1.73], [5.31, 6.99, 14.04], [3.88, 10.56, 13.71], [10.85, 4.47, 2.04], [8.03, 0.58, 5.54], [4.88, 13.39, 4.28], [7.13, 7.87, 6.34], [0.63, 1.78, 12.43], [5.16, 13.43, 8.02], [11.95, 1.9, 5.53], [13.46, 0.36, 1.59], [8.14, 14.37, 11.73], [4.74, 6.41, 3.08], [6.07, 13.94, 14.74], [4.93, 2.06, 12.09], [8.09, 10.21, 13.4], [5.42, 5.17, 10.36], [12.48, 11.08, 11.02], [8.32, 3.38, 13.64], [11.16, 12.02, 14.64], [3.09, 13.14, 11.34], [3.01, 2.01, 7.89], [0.74, 6.44, 7.28], [9.0, 7.27, 10.43], [10.95, 9.31, 7.74], [2.92, 0.14, 1.1], [13.48, 6.74, 4.08], [7.27, 3.26, 8.52], [8.72, 11.88, 2.73], [3.32, 9.73, 5.42], [12.78, 11.24, 3.54], [12.83, 7.01, 10.63], [12.99, 7.73, 0.19]]}}, "density": {"method": "The volume that VASP's r²SCAN+rVV10 gave after the learned potential's quench.", "known_error": "It was about 4% under the measured density in 32 chalcogenide glasses and films.", "g_per_cm3": 4.47}, "thermal_conductivity": {"method": "Calculated by the harmonic theory of Allen and Feldman, in r²SCAN+rVV10 without spin, by our plane-wave PAW DFT code. That relaxed the cell's atoms again at its volume, to 0.003 eV/Å, and found its force constants by perturbation theory, at 300 eV and Γ. They were interpolated to 4×4×4 wavevectors, with the long-ranged forces of the Born charges. A mode's diffusivity sums its couplings to the others by the heat flux, and we gave that sum's delta function a Gaussian's standard deviation of 0.38 meV, which is four spacings of the lower half of the modes. The modes have Bose–Einstein statistics, and the structure is frozen at every temperature. Anharmonicity, the long free paths of sound waves, any electrons' heat and a film's interfaces are left out.", "known_error": "It usually reads low, and it failed its check on changes. For about 35 chalcogenide glasses and films at room temperature, it gave a median of about 0.75 of the measured value, and 0.6 to 1.15 for eight in ten. Most bulk selenides read about 0.7, as did Ge₂Sb₂Te₅, the best-measured film, while one laboratory's films and two Te-rich glasses mostly read high. It followed the changes among bulk Ge–Ga–Se glasses, but among like tellurides it did worse than assuming none. Other temperatures are unchecked, and many such glasses soften or crystallise below 600 K.", "at_300_k_w_per_m_k": 0.132, "along_x_y_and_z_at_300_k_w_per_m_k": [0.126, 0.128, 0.142], "by_temperature_w_per_m_k": {"100 K": 0.12, "150 K": 0.126, "200 K": 0.129, "250 K": 0.131, "300 K": 0.132, "400 K": 0.133, "500 K": 0.133, "600 K": 0.133}}, "dielectric_response": {"method": "Perturbation theory in r²SCAN+rVV10 by our DFT code, on one shifted k-point, with the ions' part from the harmonic modes at Γ. One soft mode can dominate that part in a cell.", "known_error": "These weren't checked against measurements, and defect levels in a quenched cell's gap can inflate them. In 99 chalcogenide cells the electronic constant was a median 6% above that of a method in VASP, and the static one 9%. In this cell, the program warned that the k-points may be too few for this response.", "electronic_dielectric_constant": 10.1, "static_dielectric_constant": 16.7, "mean_born_charges_e": {"In": 2.56, "Se": -1.81, "Si": 1.57, "Te": -1.24}}, "run_times": ["r²SCAN+rVV10 relaxation, perturbation theory with a field and Allen–Feldman sums in our DFT code (100 atoms): 656 s on 16 vCPUs (AMD EPYC)."]}